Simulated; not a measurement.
{"property": "XPS core-level shifts at a defect", "host": "4H-SiC", "formula": "SiC", "space_group": "P6_3mc", "defect": "Si on a site of C next to an interstitial O", "symbol": "Si_C–O_i(-2)", "charge": -2, "series": ["Core-level shifts of O in 4H-SiC", "Core-level shifts of the host's atoms around an interstitial guest next to Si on a site of C in 4H-SiC"], "method": "Every value is calculated by DFT, and not measured, in the plane-wave PAW program VASP 6.6.1. The cell has 160 sites, on a lattice from r²SCAN in our DFT code, with one mean-value k-point, a cutoff of 410 eV and the PAW files C, O and Si_GW. The start is the lowest state of this charge in an earlier search of many sites, shapes and spins, in r²SCAN and HSE06. Its relaxation is in the meta-GGA r²SCAN, as a closed shell. That state's bonds, charges and core levels are used to choose at most three atoms, within 5.5 Å of the defect. On that structure, r²SCAN, the screened hybrid HSE06 and the GGA PBEsol give each one's binding energy as the difference of two total energies (ΔSCF), without and with a whole core hole. Its electron leaves the cell, the valence electrons relax, and the atoms and the other core electrons are held. The hole has no spin, and there is no spin–orbit coupling. Such an energy holds a constant of the PAW file, so only its shift is given, from a reference in the same supercell. Our own code aligns each cell with the perfect one by its far atoms' core levels, and takes out the potential of a charged defect's images, as Kumagai and Oba's point charges (Phys. Rev. B 89, 195205) in the crystal's calculated static permittivity. Bader charges are from critic2, with the smooth valence density summed in the whole density's basins, so they can differ from all-electron ones. The warm-ups start from neutral atoms' density, which in a charged cell draws a harmless warning from VASP's mixer (BRMIX).", "definitions": "A positive shift is to a higher binding energy. It's that between two peaks of one sample, with one Fermi level, in the limit of few defects. A defect that moves the Fermi level also moves all the peaks together, which isn't counted. A charged defect's own potential is counted, with no screening by free carriers or by a nearby defect of the other sign. The initial-state part is from the Kohn–Sham core level in the ground state, and the screening part is the rest, which is negative where the electrons screen the hole better than at the reference. The final state is the one that an SCF with a closed shell reached, and there are no satellites, widths or intensities. Few atoms lie beside a dilute defect, so a shift doesn't show that its peak could be seen. A small v is a vacancy.", "lab_check": "This method missed its lab check, whose mark was a mean miss of 25%. On 36 shifts of a host's atom with one or two known bonds changed, r²SCAN's mean miss was 0.63 eV, or 56% of the measured shifts' mean size (59% in HSE06 and 52% in PBEsol). Of the 34 that were measured at 0.3 eV or more, it gave 33 the right sign and 1 almost no shift, but it gave the smaller shift of Si–H in silicon the wrong sign. All are lines of O, C, Si, Ge or As, so no metal's line was checked, and none was measured at a lone defect in a bulk crystal. They are of the same bond at a surface, at an interface or in a film, where its strain, screening and charge differ. Our shift was too large in 13 of the 14 where our defect was charged (mostly O–H), and too small in 15 of the 22 where it was neutral. On 6 shifts between two forms of a guest, mostly in heavily doped or implanted samples, r²SCAN's mean miss was 2.55 eV (89%), with every sign right. Most of that miss is from two shifts in SiO₂ between forms of opposite charge, which it made about 2.5 times too large.", "known_error": "In our tests in r²SCAN, a cell about twice as large moved 35 shifts at 16 charged defects by a mean 0.02 eV (1.5% of their mean size) and at most 0.08, and 12 shifts at 6 neutral ones by a mean 0.04 eV (6%) and at most 0.15, at a deep defect in silicon. A cutoff of 600 eV with harder PAW files for the light elements moved 20 shifts by a mean 0.01 eV (0.7%). Like atoms' core levels in the perfect cells differ by up to 0.04 eV, and mostly by under 0.01, so a shift of under 0.1 eV means little. Searching 61 defects again, with three times the random moves, found a lower state at 7 of their 183 stable charges (4%).", "notes": ["In our tests on a few gas molecules, the frozen core of this PAW file for Si made Si 2p shifts about 10% larger than all-electron ΔSCF's in PySCF with bonds to F or Cl, and about 20% with bonds to O."], "lines": [{"line": "O 1s", "atom": "O1", "which": "the defect's own O", "neighbours_in_r²SCAN": "4 Si at 1.74 to 2.21 Å", "against": "the line of O_C(+2) in the same crystal", "shift_eV": {"r²SCAN": -5.5, "HSE06": -5.54, "PBEsol": -5.11}, "agreement_between_methods": "The three methods agree on the sign. They span 0.43 eV, or 8% of their mean size.", "parts_in_r²SCAN_eV": {"initial_state": -6.02, "screening": 0.52}, "alignment_and_images_included_in_r²SCAN_eV": -1.22, "reference_sites_in_r²SCAN": [{"neighbours": "4 Si at 2.00 to 2.02 Å", "Bader_charge_e": -1.66}]}, {"line": "Si 2p", "atom": "Si2", "which": "part of the defect itself, on no site of Si's own or sharing one", "neighbours_in_r²SCAN": "4 Si at 2.13 to 2.16 Å and 1 O at 2.21 Å", "against": "the mean line of Si's sites in the perfect crystal", "shift_eV": {"r²SCAN": -4.04, "HSE06": -4.0, "PBEsol": -3.68}, "agreement_between_methods": "The three methods agree on the sign. They span 0.36 eV, or 9% of their mean size.", "parts_in_r²SCAN_eV": {"initial_state": -3.66, "screening": -0.38}, "alignment_and_images_included_in_r²SCAN_eV": -0.56, "reference_sites_in_r²SCAN": [{"share": 0.5, "neighbours": "4 C at 1.88 to 1.89 Å", "Bader_charge_e": 2.74, "shift_from_the_mean_eV": -0.02}, {"share": 0.5, "neighbours": "4 C at 1.89 to 1.90 Å", "Bader_charge_e": 2.73, "shift_from_the_mean_eV": 0.02}]}, {"line": "C 1s", "atom": "C10", "which": "of the C at and around the defect, the one with the largest initial-state shift, which is on or near a site of its own, 2.3 Å from the nearest part of the defect", "neighbours_in_r²SCAN": "4 Si at 1.80 to 1.95 Å and 1 O at 2.33 Å", "against": "the line of C on the same kind of site in the perfect crystal", "shift_eV": {"r²SCAN": -1.51, "HSE06": -1.53, "PBEsol": -1.43}, "shift_from_the_mean_line_of_all_its_sites_eV": {"r²SCAN": -1.49, "HSE06": -1.5, "PBEsol": -1.41}, "agreement_between_methods": "The three methods agree on the sign. They span 0.10 eV, or 7% of their mean size.", "parts_in_r²SCAN_eV": {"initial_state": -1.46, "screening": -0.05}, "alignment_and_images_included_in_r²SCAN_eV": -0.54, "reference_sites_in_r²SCAN": [{"share": 0.5, "neighbours": "4 Si at 1.88 to 1.90 Å", "Bader_charge_e": -2.73, "shift_from_the_mean_eV": -0.03}, {"is_this_atom's": true, "share": 0.5, "neighbours": "4 Si at 1.89 Å", "Bader_charge_e": -2.73, "shift_from_the_mean_eV": 0.03}]}], "structure_in_r²SCAN": {"shape": "One O lies between the sites, with 4 Si at 1.74 to 2.21 Å. One Si lies on a 4-fold site of C, with 4 Si at 2.13 to 2.16 Å and 1 O at 2.21 Å. Those two atoms are 2.21 Å apart. The site of C that holds Si is of kind 1 of 2, which has 4 Si at 1.88 to 1.90 Å in the perfect crystal.", "largest_force_eV_per_Å": 0.03, "triplet_above_the_closed_shell_at_this_structure_and_k_point_eV": 1.89, "nearest_and_most_shifted_atoms": {"columns": "atom, x, y and z (Å from the defect's middle), and initial-state shift (eV; C 1s, O 1s and Si 2p) from its own site in the perfect crystal, or for one of the defect's own atoms from its reference", "rows": ["O1 0.002 -0.877 -0.674 -6.02", "Si2 -0.001 0.877 0.675 -3.66", "Si3 1.427 -1.735 -1.200 -0.85", "Si4 -1.424 -1.737 -1.197 -0.86", "Si5 0.001 0.780 -1.482 -1.47", "Si6 0.005 2.872 1.428 -1.47", "Si7 1.747 -0.170 1.382 -1.39", "Si8 -1.752 -0.175 1.381 -1.37", "C9 -0.002 -2.820 -1.943 -1.44", "C10 -1.678 0.011 -2.016 -1.46", "C11 1.679 0.015 -2.019 -1.44", "C12 1.641 -1.912 0.728 -1.12", "C13 -1.642 -1.921 0.728 -1.08", "Si14 0.003 -2.697 1.291 -0.63", "C15 -1.562 3.567 0.666 -0.58", "C16 1.572 3.579 0.663 -0.54"]}, "references": {"O_C(+2)": "One O lies on a 4-fold site of C, with 4 Si at 2.00 to 2.02 Å. The site of C that holds O is of kind 1 of 2, which has 4 Si at 1.88 to 1.90 Å in the perfect crystal."}, "primitive_cell_Å": ["3.0779 0.0000 0.0000", "-1.5390 2.6655 0.0000", "0.0000 0.0000 10.0772"], "supercell_matrix": [[0, 4, 0], [2, -1, -1], [-5, -2, 0]], "nearest_image_Å": 12.3}, "run_times": ["r²SCAN relaxation in VASP, with core levels and a triplet's single point, 2 runs (160 to 161 atoms): 726 to 790 s each on 16 vCPUs (AMD EPYC, Intel Xeon).", "r²SCAN relaxation of the perfect cell in VASP, with core levels and Bader charges (160 atoms): 369 s on 16 vCPUs (AMD EPYC).", "r²SCAN single point in VASP, and its Bader charges in critic2, 3 runs (160 to 161 atoms): 228 to 310 s each on 16 vCPUs (AMD EPYC, Intel Xeon).", "r²SCAN single points without a core hole and with each, in VASP, from a semilocal warm-up, 4 runs (160 to 161 atoms): 379 to 1,286 s each on 16 vCPUs (AMD EPYC, Intel Xeon).", "HSE06 single point without a core hole, in VASP, from a semilocal warm-up, 3 runs (160 to 161 atoms): 651 to 867 s each on 16 vCPUs (AMD EPYC).", "HSE06 single point with a core hole, in VASP, from a semilocal warm-up, 8 runs (160 to 161 atoms): 397 to 757 s each on 16 vCPUs (AMD EPYC, Intel Xeon).", "PBEsol single points without a core hole and with each, in VASP, from a semilocal warm-up, 4 runs (160 to 161 atoms): 113 to 519 s each on 16 vCPUs (AMD EPYC, Intel Xeon).", "PBEsol single point without a core hole, in VASP, from a semilocal warm-up (160 atoms): 72 s on 16 vCPUs (AMD EPYC)."]}